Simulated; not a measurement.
{"formula": "GdYZn2As2O2", "space_group": "P4mm", "property": "magnetic ordering temperature, exchange couplings and magnons", "method": {"name": "r²SCAN fit to collinear orders' energies, with a classical Monte Carlo", "program": "The DFT code and UppASD 6.0.2", "known_error": "Our tests had too few crystals with such spins to give its error."}, "notes": ["The couplings are from the energies of collinear orders, with the relaxed crystal held. 14 runs were made, in cells of up to 32 atoms. The k-meshes have 16 to 36 points.", "The Curie–Weiss temperature is much rougher than an ordering temperature, and can have the wrong sign where couplings compete.", "A coupling's neighbours are the number of such pairs that an atom of its first site has, on average.", "With the same couplings, quantum spins S would have mean-field and Curie–Weiss temperatures (S + 1)/S times as large as these classical ones.", "The model leaves out the spins' dipolar energy, which matters where they order at a few kelvin.", "The remaining notes are on the crystal's structure and ground state.", "The gap in r²SCAN is typically 20 to 30% too narrow, by our tests.", "r²SCAN can choose the wrong magnetic order, or give one to a crystal that really has none."], "caution": "Some of these results are doubtful; see the notes after them.", "values": {"neel_temperature_K": 3.6, "mean_field_temperature_K": 8.6, "curie_weiss_temperature_K": -8.1, "model_keeps_the_order": true, "magnon_bandwidth_meV": 0.65, "fastest_magnon_speed_km_per_s": 0.27, "mean_spins_with_what_they_induce_μB": {"Gd": 7.0}, "chief_couplings": [{"pair": "Gd–Gd", "distance_Å": 3.95, "neighbours": 4, "spins": "opposed", "J_meV": -0.54}, {"pair": "Gd–Gd", "distance_Å": 5.59, "neighbours": 4, "spins": "parallel", "J_meV": 0.02}]}, "structure": {"cell": {"a": 3.953, "c": 8.9}, "sites": [["Gd", "1a", 0, 0, 0], ["Y", "1b", 0.5, 0.5, 0.2479], ["Zn", "2c", 0.5, 0, 0.6257], ["As", "1a", 0, 0, 0.4467], ["As", "1b", 0.5, 0.5, 0.8051], ["O", "2c", 0.5, 0, 0.128]], "relaxed_in": "r²SCAN", "starting_structure": "a calculated one from the Open Quantum Materials Database"}, "ground_state": {"method": "r²SCAN", "program": "dft", "energy_above_hull_meV_per_atom": 1, "magnetic_order": "antiferromagnetic"}, "notes_on_the_results": {"notes": ["They are fitted to E = −Σ J e·e over pairs of unit vectors, so a positive J favours parallel spins. There are 4 couplings, out to 8.9 Å, which take in those of longer bonds. Of the couplings, 2 are too small to tell from none, and taken as none. The fit misses the energies by 0.01 meV per spin, where those energies span 2.2 meV per spin.", "All of one atom's couplings add up to: Gd +2.23 meV. In such a sum each counts as positive where it favours this order. In the model, parallel spins lie 2.2 meV per spin above this order, with the structure held.", "In the model this order is stable against every small turn, so no spiral, canting or other order lies lower.", "In one direction its order has next to no stiffness, since its layers or chains are hardly coupled or since couplings cancel, and a lone layer or chain of such spins never quite orders. So the Monte Carlo's figure is only an estimate: the temperature at which the order spreads across the finite sample that was simulated, or across one of its layers. Whether and where the real crystal orders would depend on its anisotropy and on quantum fluctuations, which are left out.", "The magnons are from linear spin-wave theory without anisotropy. The long waves' speed in the slowest direction couldn't be settled."]}, "run_times": {"this_property": ["r²SCAN single point, 14 runs (spin-polarised): from 21 s (16 atoms, 32 k-points) to 73 s (32 atoms, 16 k-points) on 4 vCPUs (Intel Xeon), summing to 8.7 min.", "UppASD, classical Heisenberg Monte Carlo temperature scan with the model's ground state and spin waves (2 spins and 8 couplings per cell, supercells of some thousands of spins): 34 s on 16 vCPUs (Intel Xeon).", "Together these used 44 vCPU-minutes."]}}